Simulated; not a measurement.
{"formula": "LaIrC2", "space_group": "Amm2", "property": "electric field gradients and quadrupole couplings", "method": {"name": "r²SCAN", "program": "dft", "known_error": "These runs use's own PAW data, which differ from the ground state's."}, "notes": ["The gradients are for atoms at rest. Vzz is the tensor's principal value of largest size. A coupling is the size of eQVzz/h, for the isotope's tabulated quadrupole moment Q (Stone, IAEA, INDC(NDS)-0833, 2021).", "Spin–orbit coupling is left out, which can move the gradients at and beside Ir. In our tests it moved some heavy elements' by next to nothing, and Bi's in Bi₂Se₃ by over half."], "caution": "Some of these results are doubtful; see the notes after them.", "structure": {"cell": {"a": 3.924, "b": 4.663, "c": 6.646}, "sites": [["La", "2a", 0, 0, 0], ["Ir", "2b", 0.5, 0, 0.381], ["C", "4e", 0.5, 0.1465, 0.6849]], "relaxed_in": "r²SCAN", "starting_structure": "a guess, made by putting other elements into a structure that a learned potential had relaxed, and scaling its cell"}, "values": {"sites": {"La": {"Vzz_1e21_V_per_m2": -6.63, "asymmetry": 0.01, "isotope": "139La", "quadrupole_coupling_size_MHz": 33.0, "highest_NQR_line_MHz": 7.08}, "Ir": {"Vzz_1e21_V_per_m2": 67.2, "asymmetry": 0.09, "Vzz_axis": "along a", "isotope": "191Ir", "quadrupole_coupling_size_MHz": 1326, "highest_NQR_line_MHz": 664}, "C": {"Vzz_1e21_V_per_m2": -3.41, "asymmetry": 0.73}}}, "ground_state": {"method": "r²SCAN", "program": "dft", "energy_above_hull_meV_per_atom": 46, "magnetic_order": "none"}, "notes_on_the_results": {"notes": ["By Löwdin's projections in the DFT code, Ir's d orbitals hold 7.82 electrons, and dxy + dx²−y² − (dxz + dyz)/2 − dz² is −0.31, with z along the axis of Vzz. These counts move charge from anions to cations, so they compare only between sites with like neighbours, and to about 0.03 electron. A positive imbalance makes Vzz more positive, but uneven p orbitals, which aren't counted, often outweigh it.", "The gradient at Ir is less sure than the known error says.", "At La and C, a coarser mesh of k-points may change the gradient by up to a quarter, or by 0.04 × 10²¹ V/m² where it is small.", "The remaining notes are on the crystal's structure and ground state.", "Another structure of this formula, one built by analogy with a form of LaCoC₂, in space group Cc, lies 33 meV per atom below the crystal."]}, "run_times": {"this_property": ["r²SCAN single point with electric field gradients (4 atoms, 17,280 k-points): 2.1 min on 4 vCPUs (Intel Xeon).", "r²SCAN single point with electric field gradients on a coarser k-mesh as a check (4 atoms, 6,800 k-points): 1.7 min on 4 vCPUs (Intel Xeon).", "r²SCAN single point (4 atoms, 3,584 k-points): 47 s on 4 vCPUs (Intel Xeon).", "Together these used 18 vCPU-minutes."]}}